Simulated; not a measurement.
{"material": "Lu₅Si₃ on AlGaN₂(0001)", "family": "contacts to nitride semiconductors", "design": {"semiconductor": "AlGaN2", "face": "(0001)", "contact": "Lu5Si3"}, "name": "Lu₅Si₃ on AlGaN₂(0001)", "semiconductor": "AlGaN2", "semiconductor_face": "(0001)", "contact": "Lu5Si3", "contact_structure": "relaxed from COD 7222809", "contact_space_group": "P6_3/mcm", "spin": "none, so any magnetic order is left out", "terminating_element": null, "segregated_element": null, "method": "Periodic cells of alternating semiconductor and contact, each with two interfaces and its own orientation of the contact, which takes the strain. The learned potential PET-MAD chose each cell's endings and arrangement. Our DFT code then relaxed all but the semiconductor's middle in r²SCAN (PAW, 480 eV). That build's own runs of the bulk crystals set its energies and levels against tables of the crystals' lattices, energies of formation and HSE06 band edges. A barrier joins r²SCAN's Fermi level to the bulk's HSE06 band edges through the electrostatic potential in that middle, with spin–orbit coupling in the valence edge. It is the named face's, and the interface energy is the mean of that face's and the opposite one's. The interface energy is against the bulk semiconductor and the strained contact, whose strain energy is the learned potential's, at the chemical potentials given, which are in the middle of any range that is left free, and against the pure element for any added atoms. That with no reservoir has each cell at the potentials that favour it least, of those that the two crystals allow with the difference between the two mixed elements held as given. A relaxation has settled once its forces are under 0.12 eV/Å and the next step promises under 0.03 eV, or once they are under 0.35 eV/Å and two steps have gained under 0.03 eV.", "check_against_measurements": {"summary": "This method failed its comparison with measurements on such contacts. Against published electron barriers of 13 contacts on GaN and AlN, it was 1.16 eV off (root mean square), though studies of n-type and p-type layers differ by more than that among themselves. Within one study, the difference between two contacts was 1.00 eV off, which is worse than the 0.42 eV of predicting none. AlGaN₂, BN, most compounds and interface energies are unchecked. That comparison came before the search was made to favour stoichiometric faces, and a rerun of most of its cases was still worse than predicting none. The calculated gaps of GaN and AlN are 3.15 and 5.61 eV, against a measured 3.43 (Liu et al., MRS Proceedings) and 6.02 (Physical Review B 82, 075208, 2010). So these values are this method's, and aren't known to be a real contact's.", "properties": {}}, "notes": ["across this face the ordered alloy is a stack of pure planes, and each face is tried with only three of its four endings, so which parent compound's layer the contact meets, and a surplus of up to a plane, needn't be a preference", "on this polar face the barrier is rough, as the potential's slope in the semiconductor's middle is followed in a straight line to the face", "the 4f electrons of Lu are held in the core, as for a trivalent atom", "every interface is clean and at 0 K; the search lets the outer 3 to 4 Å of each crystal mix, which for a reactive metal can take up most or all of the contact, as that may be only 11 Å thick", "the search is short and can miss the lowest arrangement, and the barriers have no image lowering or band bending", "the k-mesh is shifted to leave out the zone's centre, so states at a band's very edge aren't sampled; a negative barrier means that the Fermi level lies in the band, and its size is rough", "VASP supplied the band edges' small steps from the k-mesh to the true extrema, and the spin–orbit shift", "the two mixed elements' chemical potentials differ as the energies of formation of AlN and GaN do, or as nearly as the contact allows", "in choosing the cells, any more or less N than a stoichiometric face has was priced at whichever end of the semiconductor's range of chemical potentials favours it least", "AlGaN₂ is an ordered crystal, which stands for the alloy with equal parts", "the search could add or remove outer atoms, so the element that meets the contact needn't be the one that usually ends this face"], "caution": "Some of these results are doubtful; see the notes after them.", "electron_barrier_eV": 0.92, "hole_barrier_eV": 3.26, "hse06_band_gap_eV": 4.18, "interface_energy_J_per_m2": 0.11, "interface_energy_with_no_reservoir_J_per_m2": 0.83, "values_are": "means over the cells", "cells_without_a_result": 0, "barrier_standard_error_eV": 0.27, "barrier_standard_error_is": "from the 0.27 eV by which such a contact's cells usually scatter", "chemical_potentials_against_the_elements_eV": {"Al": -2.6, "Ga": -0.65, "N": -0.65, "Lu": -0.62, "Si": -1.04}, "cells": [{"contact_face": "(0001)", "contact_strains_percent": [1.5, 1.5], "area_angstrom2": 60.0, "formula": "Al28Ga28Lu23N63Si13", "electron_barrier_eV": 0.92, "hole_barrier_eV": 3.26, "interface_energy_J_per_m2": 0.11, "rough_electron_barrier_at_the_opposite_face_eV": 2.14, "k_mesh": [4, 4, 1], "largest_force_eV_per_angstrom": 0.101, "relaxation_settled": true, "thickest_mixed_layer_angstrom": 2.2, "contact_atoms": 36, "contact_atoms_over_3.6_angstrom_from_the_semiconductors": 16, "structure_from_the_learned_potential": {"lattice_angstrom": [[-1.573, 8.172, 0.0], [-6.291, -5.448, 0.0], [-0.423, 3.378, 35.373]], "species": ["Si", "Si", "Lu", "Lu", "Lu", "Si", "Si", "Si", "Ga", "Lu", "Lu", "Lu", "Lu", "N", "N", "N", "N", "N", "N", "N", "Ga", "Ga", "Ga", "Ga", "Ga", "Ga", "N", "N", "N", "N", "N", "N", "N", "Al", "Al", "Al", "Al", "Al", "Al", "Al", "N", "N", "N", "N", "N", "N", "N", "Ga", "Ga", "Ga", "Ga", "Ga", "Ga", "Ga", "N", "N", "N", "N", "N", "N", "N", "Al", "Al", "Al", "Al", "Al", "Al", "Al", "N", "N", "N", "N", "N", "N", "N", "Ga", "Ga", "Ga", "Ga", "Ga", "Ga", "Ga", "N", "N", "N", "N", "N", "N", "N", "Al", "Al", "Al", "Al", "Al", "Al", "Al", "N", "N", "N", "N", "N", "N", "N", "Ga", "Ga", "Ga", "Ga", "Ga", "Ga", "Ga", "Al", "Al", "N", "N", "N", "N", "N", "N", "Al", "Al", "Al", "N", "Al", "Al", "Si", "Lu", "N", "N", "N", "N", "N", "Lu", "N", "Si", "Lu", "Lu", "Lu", "N", "Lu", "Lu", "Lu", "Si", "Si", "Lu", "Si", "Lu", "Lu", "Si", "Lu", "Lu", "Si", "Lu", "Si", "Lu", "Lu"], "cartesian_positions_angstrom": [[-5.896, -0.532, -16.197], [-3.675, 4.933, -15.996], [-4.771, -2.889, -15.101], [-1.861, 2.698, -15.358], [-1.565, 6.054, -14.539], [-1.575, 8.541, -15.773], [-4.918, -0.028, -14.119], [-4.06, 3.88, -13.938], [-1.206, 0.464, -13.655], [-2.817, -1.817, -12.178], [-6.46, 3.347, -12.112], [-6.33, -1.61, -12.022], [-3.123, 1.825, -11.583], [-4.711, -2.758, -10.929], [-3.108, -0.185, -10.753], [-4.899, 2.745, -10.735], [-1.451, 2.841, -10.7], [-3.18, 5.479, -10.556], [-7.805, 2.737, -10.464], [-6.294, -0.061, -10.489], [-4.687, 4.448, -9.869], [-1.525, -0.852, -9.816], [-6.405, -3.639, -9.806], [-4.632, -0.801, -9.81], [-1.665, 4.55, -9.799], [-6.257, 1.734, -9.779], [-4.738, 4.532, -7.948], [-4.698, -0.92, -7.915], [-6.29, -3.608, -7.906], [-1.568, -0.898, -7.89], [-1.593, 4.541, -7.882], [-6.279, 1.797, -7.865], [-3.146, 1.814, -7.805], [-1.634, 2.704, -7.315], [-4.669, 2.689, -7.323], [-3.13, 0.06, -7.312], [-7.851, 2.726, -7.315], [-6.296, -0.018, -7.307], [-3.163, 5.455, -7.32], [-4.713, -2.728, -7.318], [-4.717, -2.725, -5.44], [-6.29, -0.003, -5.43], [-3.15, -0.015, -5.415], [-4.73, 2.735, -5.421], [-0.004, 0.001, -5.436], [-1.557, 2.732, -5.416], [-3.152, 5.446, -5.44], [-6.292, -3.629, -4.76], [-1.575, 4.538, -4.761], [-4.715, -0.91, -4.757], [-6.289, 1.821, -4.764], [-1.578, -0.909, -4.76], [-3.145, 1.818, -4.786], [-4.721, 4.537, -4.758], [-6.291, -3.632, -2.798], [-1.573, 4.54, -2.798], [-4.718, -0.908, -2.798], [-6.291, 1.816, -2.798], [-1.573, -0.908, -2.798], [-3.145, 1.816, -2.798], [-4.718, 4.54, -2.798], [-4.718, -2.724, -2.226], [-6.291, 0.0, -2.226], [-3.145, 0.0, -2.226], [-4.718, 2.724, -2.226], [0.0, 0.0, -2.226], [-1.573, 2.724, -2.226], [-3.145, 5.448, -2.226], [-4.718, -2.724, -0.334], [-6.291, 0.0, -0.334], [-3.145, 0.0, -0.334], [-4.718, 2.724, -0.334], [0.0, 0.0, -0.334], [-1.573, 2.724, -0.334], [-3.145, 5.448, -0.334], [-6.291, -3.632, 0.334], [-1.573, 4.54, 0.334], [-4.718, -0.908, 0.334], [-6.291, 1.816, 0.334], [-1.573, -0.908, 0.334], [-3.145, 1.816, 0.334], [-4.718, 4.54, 0.334], [-6.291, -3.632, 2.3], [-1.573, 4.54, 2.3], [-4.718, -0.908, 2.3], [-6.291, 1.816, 2.3], [-1.573, -0.908, 2.3], [-3.145, 1.816, 2.3], [-4.718, 4.54, 2.3], [-4.718, -2.724, 2.872], [-6.291, 0.0, 2.872], [-3.145, 0.0, 2.872], [-4.718, 2.724, 2.872], [0.0, 0.0, 2.872], [-1.573, 2.724, 2.872], [-3.145, 5.448, 2.872], [-4.759, -2.716, 4.78], [-6.276, 0.006, 4.778], [-3.167, 0.028, 4.75], [-4.735, 2.684, 4.759], [0.033, 0.028, 4.791], [-1.557, 2.695, 4.816], [-3.155, 5.444, 4.972], [-6.277, -3.639, 5.51], [-1.485, 4.491, 5.361], [-4.698, -0.908, 5.403], [-6.295, 1.803, 5.463], [-1.573, -0.776, 5.346], [-3.172, 1.827, 5.428], [-4.833, 4.465, 5.36], [-3.182, 5.47, 7.105], [-1.635, 2.683, 7.94], [-4.73, 4.522, 7.363], [-3.184, 1.833, 7.377], [-1.596, -0.883, 7.336], [-1.582, 4.562, 7.478], [-6.284, 1.81, 7.438], [-4.675, -0.914, 7.341], [-6.18, -0.006, 7.947], [-4.599, -2.659, 8.043], [-3.148, 0.02, 7.952], [-6.257, -3.644, 7.619], [-4.739, 2.756, 8.053], [-1.603, 8.05, 8.062], [-4.667, -0.823, 10.542], [-1.983, 4.877, 9.92], [-6.176, -0.211, 9.834], [-3.354, 0.181, 9.805], [-4.671, 2.832, 9.955], [-0.172, -0.332, 9.918], [-4.443, -2.463, 9.919], [-6.264, -3.639, 10.338], [-1.891, 2.715, 9.872], [-3.316, 1.828, 10.458], [-6.293, 1.678, 10.992], [-1.854, -0.562, 11.459], [-4.83, 4.591, 11.561], [-2.816, 5.437, 11.809], [-1.998, 2.676, 12.741], [-2.119, 5.707, 13.945], [-4.785, 0.659, 13.743], [-2.052, 0.048, 14.255], [-6.315, -1.784, 14.536], [-5.679, -4.612, 13.911], [-4.367, 3.531, 14.132], [-3.594, -2.072, 15.444], [-2.34, 2.472, 15.858], [-5.871, -3.248, 16.539], [-6.585, -0.474, 17.094], [-5.52, 2.751, 16.577], [-3.859, 0.407, 17.358], [-0.956, -0.36, 17.051], [-3.212, 4.989, 17.301], [-3.998, -2.51, 18.912], [-3.21, 2.894, 19.225]]}, "structure_relaxed_in_r2scan": {"lattice_angstrom": [[-1.573, 8.172, 0.0], [-6.291, -5.448, 0.0], [-0.687, 2.8, 35.49]], "species": ["Si", "Si", "Lu", "Lu", "Lu", "Si", "Si", "Si", "Ga", "Lu", "Lu", "Lu", "Lu", "N", "N", "N", "N", "N", "N", "N", "Ga", "Ga", "Ga", "Ga", "Ga", "Ga", "N", "N", "N", "N", "N", "N", "N", "Al", "Al", "Al", "Al", "Al", "Al", "Al", "N", "N", "N", "N", "N", "N", "N", "Ga", "Ga", "Ga", "Ga", "Ga", "Ga", "Ga", "N", "N", "N", "N", "N", "N", "N", "Al", "Al", "Al", "Al", "Al", "Al", "Al", "N", "N", "N", "N", "N", "N", "N", "Ga", "Ga", "Ga", "Ga", "Ga", "Ga", "Ga", "N", "N", "N", "N", "N", "N", "N", "Al", "Al", "Al", "Al", "Al", "Al", "Al", "N", "N", "N", "N", "N", "N", "N", "Ga", "Ga", "Ga", "Ga", "Ga", "Ga", "Ga", "Al", "Al", "N", "N", "N", "N", "N", "N", "Al", "Al", "Al", "N", "Al", "Al", "Si", "Lu", "N", "N", "N", "N", "N", "Lu", "N", "Si", "Lu", "Lu", "Lu", "N", "Lu", "Lu", "Lu", "Si", "Si", "Lu", "Si", "Lu", "Lu", "Si", "Lu", "Lu", "Si", "Lu", "Si", "Lu", "Lu"], "cartesian_positions_angstrom": [[-6.013, -0.618, -16.44], [-3.664, 5.133, -15.91], [-4.77, -2.959, -15.107], [-1.773, 2.896, -15.405], [-1.524, 6.248, -14.611], [-1.615, 8.575, -16.117], [-5.21, -0.266, -14.225], [-4.043, 3.841, -13.936], [-1.01, 0.641, -13.763], [-2.774, -1.81, -12.21], [-6.451, 3.413, -12.042], [-6.352, -1.643, -12.001], [-3.125, 1.835, -11.572], [-4.716, -2.74, -10.849], [-3.109, -0.189, -10.788], [-4.88, 2.748, -10.709], [-1.467, 2.833, -10.673], [-3.183, 5.484, -10.555], [-7.802, 2.742, -10.448], [-6.288, -0.065, -10.5], [-4.683, 4.463, -9.861], [-1.531, -0.845, -9.83], [-6.406, -3.636, -9.789], [-4.631, -0.833, -9.835], [-1.665, 4.56, -9.806], [-6.248, 1.724, -9.787], [-4.735, 4.531, -7.929], [-4.694, -0.921, -7.914], [-6.29, -3.607, -7.884], [-1.574, -0.898, -7.892], [-1.59, 4.545, -7.878], [-6.279, 1.799, -7.863], [-3.142, 1.814, -7.793], [-1.632, 2.708, -7.313], [-4.669, 2.687, -7.324], [-3.133, 0.058, -7.317], [-7.855, 2.724, -7.317], [-6.288, -0.017, -7.314], [-3.162, 5.456, -7.318], [-4.711, -2.725, -7.314], [-4.715, -2.725, -5.428], [-6.286, -0.005, -5.425], [-3.147, -0.018, -5.408], [-4.731, 2.736, -5.411], [-0.002, 0.001, -5.427], [-1.558, 2.732, -5.405], [-3.149, 5.446, -5.429], [-6.291, -3.63, -4.762], [-1.572, 4.539, -4.763], [-4.714, -0.911, -4.758], [-6.289, 1.818, -4.767], [-1.576, -0.909, -4.763], [-3.146, 1.816, -4.789], [-4.72, 4.538, -4.759], [-6.291, -3.632, -2.798], [-1.573, 4.54, -2.798], [-4.718, -0.908, -2.798], [-6.291, 1.816, -2.798], [-1.573, -0.908, -2.798], [-3.145, 1.816, -2.798], [-4.718, 4.54, -2.798], [-4.718, -2.724, -2.226], [-6.291, 0.0, -2.226], [-3.145, 0.0, -2.226], [-4.718, 2.724, -2.226], [0.0, 0.0, -2.226], [-1.573, 2.724, -2.226], [-3.145, 5.448, -2.226], [-4.718, -2.724, -0.334], [-6.291, 0.0, -0.334], [-3.145, 0.0, -0.334], [-4.718, 2.724, -0.334], [0.0, 0.0, -0.334], [-1.573, 2.724, -0.334], [-3.145, 5.448, -0.334], [-6.291, -3.632, 0.334], [-1.573, 4.54, 0.334], [-4.718, -0.908, 0.334], [-6.291, 1.816, 0.334], [-1.573, -0.908, 0.334], [-3.145, 1.816, 0.334], [-4.718, 4.54, 0.334], [-6.291, -3.632, 2.3], [-1.573, 4.54, 2.3], [-4.718, -0.908, 2.3], [-6.291, 1.816, 2.3], [-1.573, -0.908, 2.3], [-3.145, 1.816, 2.3], [-4.718, 4.54, 2.3], [-4.718, -2.724, 2.872], [-6.291, 0.0, 2.872], [-3.145, 0.0, 2.872], [-4.718, 2.724, 2.872], [0.0, 0.0, 2.872], [-1.573, 2.724, 2.872], [-3.145, 5.448, 2.872], [-4.733, -2.737, 4.773], [-6.296, 0.009, 4.773], [-3.146, 0.003, 4.749], [-4.725, 2.723, 4.755], [0.008, 0.011, 4.784], [-1.558, 2.719, 4.802], [-3.143, 5.441, 4.771], [-6.282, -3.643, 5.485], [-1.566, 4.546, 5.44], [-4.715, -0.913, 5.389], [-6.284, 1.825, 5.447], [-1.573, -0.9, 5.406], [-3.164, 1.817, 5.404], [-4.727, 4.53, 5.418], [-3.209, 5.476, 7.942], [-1.639, 2.702, 7.917], [-4.738, 4.531, 7.363], [-3.188, 1.826, 7.348], [-1.592, -0.898, 7.345], [-1.554, 4.549, 7.438], [-6.275, 1.815, 7.415], [-4.688, -0.917, 7.321], [-6.206, -0.004, 7.934], [-4.648, -2.674, 7.995], [-3.146, 0.011, 7.906], [-6.278, -3.654, 7.568], [-4.726, 2.757, 8.029], [-1.595, 8.051, 8.05], [-4.622, -0.834, 10.503], [-1.791, 4.727, 10.247], [-6.068, -0.119, 9.804], [-3.283, 0.116, 9.765], [-4.622, 2.774, 9.953], [-0.071, -0.28, 9.926], [-4.516, -2.485, 9.89], [-6.272, -3.647, 10.361], [-1.863, 2.625, 9.81], [-3.256, 1.75, 10.428], [-6.232, 1.689, 10.964], [-1.768, -0.648, 11.366], [-4.785, 4.585, 11.342], [-2.874, 5.404, 11.92], [-2.086, 2.486, 12.863], [-2.24, 5.581, 13.986], [-4.872, 0.426, 13.765], [-2.138, -0.116, 14.304], [-6.41, -1.935, 14.656], [-5.748, -4.761, 14.009], [-4.445, 3.396, 14.094], [-3.688, -2.189, 15.599], [-2.419, 2.29, 16.019], [-5.988, -3.412, 16.582], [-6.694, -0.524, 17.172], [-5.495, 2.703, 16.642], [-3.945, 0.184, 17.455], [-1.101, -0.528, 17.251], [-3.436, 4.706, 17.489], [-4.271, -3.03, 19.034], [-3.554, 2.488, 19.426]]}}], "notes_on_the_results": {"notes": ["in cell 1 the two interfaces together hold much more N than the semiconductor's formula gives, as the search could add and remove atoms; a real contact with less N to draw on could have another barrier", "in the cell part of the thin contact has sheared or left its crystal's sites, and the interface energy includes what that gained", "in its cell the two crystals have mixed, so the interface isn't abrupt: the barrier there is that of the mixed layer found, and not of the contact's own crystal and face, and the interface energy includes the heat of that reaction, as far as this thin cell and short search let it go", "the search could add or remove atoms at the chemical potentials given, as if from a reservoir, and the interface energy includes what that gained; had the two crystals been their only source, with pure elements left over or the alloy's proportions shifted, the same cells would give 0.83 J/m², or less if those elements reacted in turn", "the bulk lattices, and any relaxation that isn't's, with its printed forces, are from older builds, which hold a lanthanide's 4f shell in the core by other PAW files: pslibrary's, with an added f projector"]}, "run_times": ["structure search with the learned potential PET-MAD (155 atoms): 509 s on 16 vCPUs (Intel Xeon).", "r²SCAN relaxation in our DFT code (155 atoms): 1,812 s on 16 vCPUs (Intel Xeon).", "r²SCAN single point of a contact's cell in our DFT code (155 atoms): 84 s on 16 vCPUs (AMD EPYC).", "r²SCAN single point of the bulk semiconductor in our DFT code (4 atoms): 4 s on 16 vCPUs (AMD EPYC).", "r²SCAN single points of the bulk references in our DFT code, 3 runs (2 to 16 atoms): 5 to 29 s each on 8 vCPUs (AMD EPYC, Intel Xeon).", "r²SCAN single points of the bulk references in our DFT code, 4 runs (1 to 4 atoms): 4 to 7 s each on 16 vCPUs (AMD EPYC)."]}